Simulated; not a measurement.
{"formula": "C22H44N2O4", "space_group": "P-1", "property": "electric field gradients and quadrupole couplings", "method": {"name": "r²SCAN+rVV10", "program": "dft", "known_error": "In our tests on 74 crystals, 83 quadrupole couplings of various elements lay typically 10% from the measured ones, and within 25% four times in five, though small ones can be far off."}, "notes": ["The gradients are for atoms at rest. Vzz is the tensor's principal value of largest size. A coupling is the size of eQVzz/h, for the isotope's tabulated quadrupole moment Q (Stone, IAEA, INDC(NDS)-0833, 2021). A site's number counts its element's sites in the structure's order.", "Our tests had no ²H, and no ¹⁴N in a molecule. Where water or a CH₃, NH₃ or NH₄ group turns, a measured coupling is an average, and can be far smaller.", "The remaining notes are on the crystal's structure and ground state.", "In a crystal of molecules, the gap in r²SCAN+rVV10 was typically 35 to 45% narrower than by G₀W₀ in our tests."], "caution": "Some of these results are doubtful; see the notes after them.", "values": {"sites": {"C1": {"Vzz_1e21_V_per_m2": 3.02, "asymmetry": 0.14}, "C2": {"Vzz_1e21_V_per_m2": -0.29, "asymmetry": 0.61}, "C3": {"Vzz_1e21_V_per_m2": -0.27, "asymmetry": 0.16}, "C4": {"Vzz_1e21_V_per_m2": 0.38, "asymmetry": 0.21}, "C5": {"Vzz_1e21_V_per_m2": -2.3, "asymmetry": 0.85}, "C6": {"Vzz_1e21_V_per_m2": 0.45, "asymmetry": 0.88}, "C7": {"Vzz_1e21_V_per_m2": -0.46, "asymmetry": 0.53}, "C8": {"Vzz_1e21_V_per_m2": -0.67, "asymmetry": 0.4}, "C9": {"Vzz_1e21_V_per_m2": -0.28, "asymmetry": 0.14}, "C10": {"Vzz_1e21_V_per_m2": -0.34, "asymmetry": 0.1}, "C11": {"Vzz_1e21_V_per_m2": 4.73, "asymmetry": 0.1}, "H1": {"Vzz_1e21_V_per_m2": 2.6, "asymmetry": 0.06, "isotope": "2H", "quadrupole_coupling_size_MHz": 0.18, "highest_NQR_line_MHz": 0.137}, "H2": {"Vzz_1e21_V_per_m2": 2.73, "asymmetry": 0.02, "isotope": "2H", "quadrupole_coupling_size_MHz": 0.188, "highest_NQR_line_MHz": 0.142}, "H3": {"Vzz_1e21_V_per_m2": 2.73, "asymmetry": 0.02, "isotope": "2H", "quadrupole_coupling_size_MHz": 0.189, "highest_NQR_line_MHz": 0.143}, "H4": {"Vzz_1e21_V_per_m2": 2.71, "asymmetry": 0.02, "isotope": "2H", "quadrupole_coupling_size_MHz": 0.187, "highest_NQR_line_MHz": 0.142}, "H5": {"Vzz_1e21_V_per_m2": 3.19, "asymmetry": 0.2, "isotope": "2H", "quadrupole_coupling_size_MHz": 0.22, "highest_NQR_line_MHz": 0.176}, "H6": {"Vzz_1e21_V_per_m2": 2.7, "asymmetry": 0.06, "isotope": "2H", "quadrupole_coupling_size_MHz": 0.187, "highest_NQR_line_MHz": 0.143}, "H7": {"Vzz_1e21_V_per_m2": 2.72, "asymmetry": 0.03, "isotope": "2H", "quadrupole_coupling_size_MHz": 0.188, "highest_NQR_line_MHz": 0.142}, "H8": {"Vzz_1e21_V_per_m2": 2.83, "asymmetry": 0.02, "isotope": "2H", "quadrupole_coupling_size_MHz": 0.195, "highest_NQR_line_MHz": 0.148}, "H9": {"Vzz_1e21_V_per_m2": 2.81, "asymmetry": 0.02, "isotope": "2H", "quadrupole_coupling_size_MHz": 0.194, "highest_NQR_line_MHz": 0.147}, "H10": {"Vzz_1e21_V_per_m2": 2.73, "asymmetry": 0.02, "isotope": "2H", "quadrupole_coupling_size_MHz": 0.189, "highest_NQR_line_MHz": 0.142}, "H11": {"Vzz_1e21_V_per_m2": 2.66, "asymmetry": 0.03, "isotope": "2H", "quadrupole_coupling_size_MHz": 0.184, "highest_NQR_line_MHz": 0.139}, "H12": {"Vzz_1e21_V_per_m2": 2.7, "asymmetry": 0.02, "isotope": "2H", "quadrupole_coupling_size_MHz": 0.186, "highest_NQR_line_MHz": 0.141}, "H13": {"Vzz_1e21_V_per_m2": 2.73, "asymmetry": 0.03, "isotope": "2H", "quadrupole_coupling_size_MHz": 0.189, "highest_NQR_line_MHz": 0.143}, "H14": {"Vzz_1e21_V_per_m2": 2.71, "asymmetry": 0.03, "isotope": "2H", "quadrupole_coupling_size_MHz": 0.188, "highest_NQR_line_MHz": 0.142}, "H15": {"Vzz_1e21_V_per_m2": 2.71, "asymmetry": 0.03, "isotope": "2H", "quadrupole_coupling_size_MHz": 0.187, "highest_NQR_line_MHz": 0.142}, "H16": {"Vzz_1e21_V_per_m2": 2.81, "asymmetry": 0.02, "isotope": "2H", "quadrupole_coupling_size_MHz": 0.194, "highest_NQR_line_MHz": 0.147}, "H17": {"Vzz_1e21_V_per_m2": 2.72, "asymmetry": 0.02, "isotope": "2H", "quadrupole_coupling_size_MHz": 0.188, "highest_NQR_line_MHz": 0.142}, "H18": {"Vzz_1e21_V_per_m2": 2.69, "asymmetry": 0.09, "isotope": "2H", "quadrupole_coupling_size_MHz": 0.186, "highest_NQR_line_MHz": 0.144}, "H19": {"Vzz_1e21_V_per_m2": 2.71, "asymmetry": 0.03, "isotope": "2H", "quadrupole_coupling_size_MHz": 0.188, "highest_NQR_line_MHz": 0.142}, "H20": {"Vzz_1e21_V_per_m2": 2.69, "asymmetry": 0.08, "isotope": "2H", "quadrupole_coupling_size_MHz": 0.186, "highest_NQR_line_MHz": 0.143}, "H21": {"Vzz_1e21_V_per_m2": 2.71, "asymmetry": 0.03, "isotope": "2H", "quadrupole_coupling_size_MHz": 0.187, "highest_NQR_line_MHz": 0.142}, "H22": {"Vzz_1e21_V_per_m2": 2.71, "asymmetry": 0.02, "isotope": "2H", "quadrupole_coupling_size_MHz": 0.188, "highest_NQR_line_MHz": 0.142}, "O1": {"Vzz_1e21_V_per_m2": 16.4, "asymmetry": 0.6, "isotope": "17O", "quadrupole_coupling_size_MHz": 10.1, "highest_NQR_line_MHz": 2.87}, "O2": {"Vzz_1e21_V_per_m2": -13.0, "asymmetry": 0.61, "isotope": "17O", "quadrupole_coupling_size_MHz": 8.05, "highest_NQR_line_MHz": 2.27}, "N": {"Vzz_1e21_V_per_m2": -8.67, "asymmetry": 0.27, "Vzz_axis": "at 87° to the line to its nearest atom, an H", "isotope": "14N", "quadrupole_coupling_size_MHz": 4.28, "highest_NQR_line_MHz": 3.5}}}, "structure": {"cell": {"a": 4.934, "b": 5.322, "c": 22.726, "alpha": 96.26, "beta": 90.13, "gamma": 112.98}, "sites": [["C", "2i", -0.017, 0.3955, 0.3059], ["C", "2i", 0.0798, 0.7414, 0.922], ["C", "2i", 0.1099, 0.9485, 0.8786], ["C", "2i", 0.2092, 0.3429, 0.0468], ["C", "2i", 0.2769, 0.9391, 0.6271], ["C", "2i", 0.2669, 0.477, 0.2733], ["C", "2i", 0.2935, 0.6878, 0.2312], ["C", "2i", 0.3722, 0.3995, 0.5151], ["C", "2i", 0.3948, 0.0285, 0.8459], ["C", "2i", 0.4207, 0.2293, 0.8013], ["C", "2i", 0.4835, 0.2714, 0.5606], ["H", "2i", -0.0265, 0.5759, 0.3328], ["H", "2i", 0.0788, 0.136, 0.1536], ["H", "2i", 0.0989, 0.5589, 0.8981], ["H", "2i", 0.0966, 0.1334, 0.9028], ["H", "2i", 0.147, 0.1473, 0.3516], ["H", "2i", 0.2078, 0.6847, 0.7256], ["H", "2i", 0.1055, 0.6045, 0.1988], ["H", "2i", 0.2287, 0.4934, 0.0163], ["H", "2i", 0.2297, 0.1653, 0.0213], ["H", "2i", 0.2665, 0.8284, 0.9546], ["H", "2i", 0.2237, 0.238, 0.4822], ["H", "2i", 0.2332, 0.1397, 0.7688], ["H", "2i", 0.2443, 0.5067, 0.5374], ["H", "2i", 0.2774, 0.2925, 0.2485], ["H", "2i", 0.2802, 0.8702, 0.2562], ["H", "2i", 0.3973, 0.4336, 0.0788], ["H", "2i", 0.4101, 0.8423, 0.823], ["H", "2i", 0.3604, 0.5708, 0.4072], ["H", "2i", 0.4033, 0.4145, 0.8243], ["H", "2i", 0.4065, 0.8573, 0.4595], ["H", "2i", 0.4555, 0.5582, 0.3054], ["H", "2i", 0.4166, 0.8825, 0.1218], ["O", "2i", 0.2319, 0.1063, 0.591], ["O", "2i", 0.5092, 0.9075, 0.6315], ["N", "2i", 0.0354, 0.815, 0.6567]], "relaxed_in": "r²SCAN+rVV10", "starting_structure": "a measured one from the Crystallography Open Database"}, "ground_state": {"method": "r²SCAN+rVV10", "program": "dft", "energy_above_hull_meV_per_atom": 72, "magnetic_order": "none"}, "notes_on_the_results": {"notes": ["By Löwdin's projections, N's p orbital along the axis of Vzz holds 1.65 electrons, and the two across it 1.23 each on average. These counts move charge from anions to cations, so they compare only between sites with like neighbours, and to about 0.03 electron. In our tests such counts followed large changes of a gradient, but not always those of about 10%.", "Where the asymmetry is near 1, Vzz's sign and axis say little."]}, "run_times": {"this_property": ["r²SCAN+rVV10 single point with electric field gradients (72 atoms, 84 k-points): 24 s on 16 vCPUs (AMD EPYC).", "r²SCAN+rVV10 single point (72 atoms, 84 k-points): 42 s on 16 vCPUs (AMD EPYC).", "Together these used 18 vCPU-minutes."]}}